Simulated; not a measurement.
{"formula": "BaAs2O6", "space_group": "C2/c", "property": "point defect", "of": {"defect": "Cr on As's site", "site": ["As", "4e", 0, 0.6878, 0.25]}, "method": {"name": "r²SCAN supercell at one k-point, searched from several starting structures in PBEsol, corrected for its size, and set against HSE06's band edges", "program": "VASP 6.6.1, with our DFT code for the band edges and the permittivity, and pydefect 0.10.1 for the correction", "known_error": "Twenty-nine levels of Ti to Cu, nearly all in tetrahedral semiconductors, were 0.2 eV from measured ones on average, but both in gaps of over 3.5 eV were 0.8 too high; formation energies were 0.5 eV off for Schottky and Frenkel pairs, nearly all in halides, and a like calculation of neutral oxygen vacancies was 0.8 eV off."}, "notes": ["The remaining notes are on the crystal's structure and ground state.", "A real form can lie above another if it is made at high pressure or temperature. DFT can also misrank two forms, as r²SCAN puts rutile above anatase, and hcp Co above bcc.", "The gap in r²SCAN is typically 20 to 30% too narrow, by our tests."], "caution": "Some of these results are doubtful; see the notes after them.", "values": {"host_band_gap_eV": 5.0, "stable_charges": [1, 0, -1, -2, -3], "transition_levels": [{"charges": "+1/0", "above_valence_band_eV": 1.69, "below_conduction_band_eV": 3.31}, {"charges": "0/-1", "above_valence_band_eV": 3.24, "below_conduction_band_eV": 1.76}, {"charges": "-1/-2", "above_valence_band_eV": 3.83, "below_conduction_band_eV": 1.17}, {"charges": "-2/-3", "above_valence_band_eV": 4.72, "below_conduction_band_eV": 0.28}], "formation_energy_with_fermi_level_at_valence_band_top_eV": {"+1": -1.08, "0": 0.61, "-1": 3.85, "-2": 7.69, "-3": 12.41}, "formation_energy_with_fermi_level_in_mid_gap_eV": 0.61, "growth_for_these_energies": {"favours_the_defect": "most", "chemical_potentials_from_elements_at_0_K_eV": {"Cr": -4.49, "As": -1.85}, "in_equilibrium_with": ["O₂ gas at 1000 K and 1 bar", "solid Ba₂As₂O₇ from the Materials Project", "solid Cr₂AsO₆ from our own calculations"]}, "unpaired_electrons": {"+1": 0, "0": 1, "-1": 2, "-2": 3, "-3": 4}, "capture_of_a_carrier": {"charge_before": -1, "captures": "hole", "zero_phonon_line_eV": 3.24, "relaxation_energy_eV": 1.84, "mean_phonon_energy_meV": 45, "huang_rhys_factor": null, "classical_barrier_to_nonradiative_capture_eV": 0.26, "emission_peak_if_radiative_eV": 1.4, "emission_width_at_300_K_eV": 0.81}}, "structure": {"cell": {"a": 7.358, "b": 17.848, "c": 4.991, "beta": 128.47}, "sites": [["Ba", "4e", 0, 0.1442, 0.25], ["As", "4e", 0, 0.5344, 0.25], ["As", "4e", 0, 0.6878, 0.25], ["O", "8f", 0.1443, 0.2678, 0.6459], ["O", "8f", 0.1776, 0.4695, 0.6059], ["O", "8f", 0.1834, 0.3844, 0.0374]], "relaxed_in": "r²SCAN", "starting_structure": "a calculated one from the Materials Project"}, "ground_state": {"method": "r²SCAN", "program": "our DFT code", "energy_above_hull_meV_per_atom": 10, "magnetic_order": "none"}, "notes_on_the_results": {"notes": ["Charges from +1 to −3 were calculated, in a supercell of 72 atoms whose images lie 9.8 Å apart. There, at one mean-value k-point, away from Γ, VASP relaxed 32 defect structures with PBEsol, and then, with r²SCAN, the best at each charge that the defect held. A relaxation stops, often at its first step in the second functional, once it is predicted to gain under 4 meV more in the first or 8 meV in the second, and that gain is counted. One that runs out of steps may have up to 50 meV left. The size correction (after Kumagai and Oba) uses a static permittivity of 9.1 to 10.0 by axis. Of two sites it is on the one that is lowest at a charge of +1, by 1.28 eV in PBEsol. Its other charges were started only there, and on another site its levels may differ.", "Aligned by the mean electrostatic potential, HSE06's valence-band top lies 0.79 eV below r²SCAN's, and its conduction-band bottom 0.42 eV above r²SCAN's, whose gap is 3.80 eV with the supercell's settings. Unless it is said below, a deep level stays put while those edges move, so its depth changes by that edge's shift.", "At a charge of +1, it has 4 O at 1.60 to 1.78 Å, where As had 4 O at 1.65 to 1.77 Å. At a charge of 0, with one unpaired electron and 84% of the atoms' spin on one Cr, it has 4 O at 1.63 to 1.82 Å, where As had 4 O at 1.65 to 1.77 Å. At a charge of −1, with two unpaired electrons and 90% of the atoms' spin on one Cr, it has 4 O at 1.74 to 1.94 Å, where As had 4 O at 1.65 to 1.77 Å, and lies 0.4 Å off the site. At a charge of −2, with three unpaired electrons and 95% of the atoms' spin on one Cr, it has 5 O at 1.87 to 2.11 Å, where As had 4 O at 1.65 to 1.77 Å, and lies 0.5 Å off the site. At a charge of −3, with four unpaired electrons and 72% of the atoms' spin on one Cr, it has 5 O at 1.87 to 2.09 Å, where As had 4 O at 1.65 to 1.77 Å, and lies 0.5 Å off the site.", "At a charge of −1 the defect can capture a hole from the valence-band top, which frees 3.24 eV. The atoms then move, by 9.5 amu^½ Å in mass-weighted distance, and give 1.84 eV to phonons, so the emission peaks at 1.40 eV. Of that relaxation, 0.39 eV is the correction for the cell's size, mostly for the ions' polarisation beyond it. The motion and its forces are only those within the cell. By the forces that set off that motion, the phonons' mean energy is 45 meV, and so the Huang–Rhys factor is 41. That makes the band 0.68 eV wide at half its height in the cold, and 0.81 eV at 300 K. The two states' parabolas cross 0.26 eV up, which is the classical barrier to capture without light. Any error in HSE06's gap passes into these energies. Stiff modes rule the phonons' mean energy, and far softer ones the atoms' motion, so that Huang–Rhys factor can't be trusted. This isn't the light of a transition within Cr's own d or f shells, which wasn't calculated. The hole is taken from its band's edge, though by this method it first traps itself in this crystal, by 0.88 eV, which would lower the zero-phonon line by as much. In our tests in GaN, this method's emission peaks were 0.15 to 0.9 eV too low.", "Where Cr has a partly filled d or f shell, its levels are less sure, since r²SCAN misplaces such a shell. That near the conduction-band bottom, and at so high a charge, (−2/−3) may not lie in the gap at all, given the error of the correction for the cell's size.", "O₂ is taken as no richer than at 1000 K and 1 bar, and all else is at 0 K. With the Fermi level less than 1.08 eV above the valence-band top, or less than 1.16 eV below the conduction-band bottom, its energy is below zero, so it would form until it had pushed the Fermi level back.", "The level (−2/−3) lies inside r²SCAN's own conduction band, and would leave the gap if it moved with that edge to HSE06's. By this method, the last electron at a charge of −3 is bound hardly more deeply, if at all, than one that traps itself in the perfect crystal, which gains 0.84 eV with its self-interaction avoided. So it may belong or pass to the host, and that charge may not be stable. Only the nearest neighbours are listed, so longer bonds may be left out. HSE06 often makes so wide a gap too narrow, by a few tenths of an eV or, in the widest, by over 2 eV, so levels may lie further from one edge or both than is given, and one just inside the true gap may be missed. The edges' error also passes into the formation energies of charged states, and of those with a shallow or localised carrier.", "The remaining notes are on the crystal's structure and ground state.", "The crystal lies 10 meV per atom above another structure of this formula, one built by analogy with a form of SrAs₂O₆, in space group P6_3/mcm."]}, "run_times": {"this_property": ["Our DFT code, r²SCAN single point (18 atoms, 36 k-points): 9 s on 4 vCPUs (AMD EPYC).", "Our DFT code, HSE06 single point (18 atoms, 24 k-points): 38 s on 16 vCPUs (AMD EPYC).", "Our DFT code, r²SCAN single point with band energies (18 atoms, 72 k-points, bands at 4 k-points): 16 s on 4 vCPUs (AMD EPYC).", "Our DFT code, r²SCAN DFPT Γ-point phonons, permittivity and Born charges with their ground state (18 atoms, 36 k-points, further k-points of its own for the field's response): 40 s on 16 vCPUs (AMD EPYC).", "pydefect, finite-size charge corrections, 34 runs: 2 to 4 s each on 4 vCPUs, summing to 82 s.", "Its runs, timed or not, include those on the perfect crystal, and any on an element, but not those behind its hull of competing phases."]}}